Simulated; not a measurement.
{"material": "amorphous SiO₂/largely crystalline HfO₂ with an oxide layer of 75% Dy and 25% Ta", "family": "dipole layers between amorphous silica and largely crystalline hafnia", "design": {"dopant": "Dy", "codopant": "Ta", "share": 25}, "added_cations_1e14_per_cm2": {"Dy": 5.44, "Ta": 1.81}, "method": "Learned potentials made this structure. NEP89 quenched the two films, and PET-MAD relaxed them, and then, with every mass set to 25 u, melted the middle of the stack at 5000 K, held it at 3200 K for 4.5 ps, cooled it to 1400 K in 9 ps and then to 100 K, and relaxed it. r²SCAN in our DFT code at 500 eV (PAW, Γ point, dipole correction) then relaxed it for up to 12 steps, towards 0.12 eV/Å. Atoms tagged 0 stayed where the potentials put them, and those tagged 2 moved as one body. The undoped stacks' and crystalline oxides' values were calculated beforehand in our DFT code, with the same PAW files. A threshold shift is the vacuum step of a blank, which is the same stack with a layer of HfO₂, less this stack's. The learned potential is poor for open 4f shells, so it melted Y in place of Dy, and only the DFT relaxation tells the two apart. There Dy is trivalent, with its 4f electrons held in the core, so their levels are left out of the gap.", "check_against_measurements": "This method missed its check: for six elements, differences between mean shifts were 0.32 V off, where 0.25 was allowed and predicting no change gives 0.44. That supports a large change's direction, and not its size. The other quantities are unchecked. Measured with Dy alone, in other stacks: about −0.25 V from a 1 nm cap, of which an unknown share reached the interface (Van Elshocht et al., Journal of Vacuum Science and Technology B 27, 209, 2009).", "limits": "There is no silicon channel, gate metal or fixed charge, and the layer was put at the interface by hand. The potentials have no explicit long-range electrostatics. PET-MAD's energies favour large dipoles more than r²SCAN's do, so it probably exaggerates differences between layers. The slab's free faces can set its gap. The melt's height is fixed by an assumed volume for each oxide, which the added thickness mostly repeats.", "note": "This is one small glass. Its step scatters from glass to glass by 0.6 to 1.2 V, depending on the layer, so only the mean of many is a prediction. A state's shares are as our DFT code divides it among the atoms, and another division would give other shares.", "caution": "Some of these results are doubtful; see the notes after them.", "zero_of_the_shifts": "The blank only adds HfO₂ to HfO₂, which should shift nothing, yet its vacuum step lies 0.26 ± 0.05 V from that of the stack with no layer, for an unknown cause. So the zero of these shifts is unsure by about that much, and those from the blank were mostly more negative than the measured ones.", "threshold_shift_of_all_cells_V": {"mean": -0.302, "standard_error": 0.072, "cells": 127, "mean_from_the_stack_with_no_layer": -0.039}, "r2SCAN": {"vacuum_step_hafnia_less_silica_eV": -0.382, "slab_gap_eV": 4.204, "highest_filled_state_shares": {"O": 0.93, "Si": 0.0, "Hf": 0.05, "Dy": 0.01, "Ta": 0.0}, "lowest_empty_state_shares": {"O": 0.68, "Si": 0.29, "Hf": 0.01, "Dy": 0.01, "Ta": 0.0}, "threshold_shift_V": -0.586, "largest_force_left_eV_per_angstrom": 0.084, "dopants": {"Dy": {"effective_coordination_number": 5.33, "oxygen_bond_angstrom": 2.258, "share_of_its_oxygens_on_Si": 0.47, "share_of_its_oxygens_on_Hf": 0.53}, "Ta": {"effective_coordination_number": 4.57, "oxygen_bond_angstrom": 1.925, "share_of_its_oxygens_on_Si": 0.0, "share_of_its_oxygens_on_Hf": 0.6}}, "Si_O_Si_bridges": 41, "oxygens_on_one_Si": 13, "O_O_bonds": 0}, "structure_from_the_learned_potentials": {"cell_angstrom": [10.5, 10.5, 30.0], "elements": "O O O Si O O Si O O Si Si Si O O Si Si O Si O Si O Si Si Si O O Si O Si O O O Si Si O O Si O O Si O O Si O O O O O O O O O O Si O Si Si O O Si O O O O O O O O Si O O O O Hf Hf O O O O O O O O Hf Hf O O Hf O O O Hf O O O O Hf Hf O O O O Hf O Hf O O O Hf O Hf Hf O O O O O Hf Hf Hf O O O Hf Hf O O Hf O Hf O O O Hf O Hf O O O O Hf O Hf O Dy Dy Dy O O O O O O Ta O Ta O Dy O Dy O O O O O Dy", "tags": "0110111100111100010000100000110111010111101111010000110011100111100010102121122122212112121111111122221112222122121112211221221112222211211222111111111111111111111111", "positions_angstrom": [[9.99, 1.163, 5.661], [5.371, 2.644, 12.72], [5.76, 10.479, 16.514], [6.334, 0.602, 7.451], [10.27, 8.159, 9.581], [6.282, 7.779, 12.432], [9.42, 3.11, 13.575], [0.364, 9.273, 11.713], [8.33, 4.993, 8.153], [7.31, 4.896, 9.417], [0.027, 1.588, 9.533], [3.744, 7.788, 9.718], [8.264, 9.291, 10.831], [0.22, 2.817, 10.573], [10.016, 8.405, 8.041], [2.273, 7.023, 7.271], [2.165, 5.665, 6.373], [6.016, 6.59, 11.332], [5.89, 4.426, 8.737], [10.462, 2.546, 6.45], [2.137, 4.033, 8.442], [7.879, 7.685, 6.228], [5.737, 7.54, 13.955], [8.198, 4.75, 6.537], [9.816, 9.944, 7.541], [5.176, 10.099, 6.899], [4.969, 8.501, 7.121], [7.59, 0.715, 6.432], [6.615, 1.677, 12.755], [6.967, 6.376, 10.034], [8.616, 7.689, 7.665], [6.804, 0.912, 11.321], [9.909, 4.187, 10.833], [9.631, 8.43, 11.05], [2.608, 6.528, 8.796], [8.323, 4.109, 10.422], [9.007, 10.452, 6.216], [6.109, 5.248, 12.175], [2.894, 4.719, 11.018], [7.754, 0.202, 10.241], [2.353, 0.194, 12.357], [3.49, 7.952, 6.676], [7.531, 7.414, 16.457], [9.289, 7.13, 11.882], [9.059, 1.062, 9.888], [3.796, 0.577, 15.139], [8.546, 9.016, 5.464], [9.789, 4.348, 12.467], [6.987, 0.029, 8.816], [0.841, 7.789, 7.32], [8.214, 6.169, 5.694], [1.482, 3.083, 6.089], [4.472, 6.931, 10.841], [5.293, 10.42, 14.962], [6.249, 7.796, 6.383], [5.566, 3.624, 7.338], [1.998, 4.971, 9.763], [7.962, 5.879, 16.761], [1.191, 0.499, 9.858], [2.477, 4.132, 6.857], [10.492, 2.224, 8.033], [8.082, 2.327, 13.108], [5.041, 8.863, 14.567], [2.732, 8.908, 10.263], [7.168, 7.304, 14.787], [5.664, 2.043, 7.651], [4.088, 3.887, 6.71], [4.992, 8.235, 8.71], [1.696, 10.005, 11.087], [6.736, 4.058, 6.29], [0.416, 5.271, 10.105], [9.41, 3.754, 6.107], [3.572, 0.448, 22.522], [6.636, 9.143, 18.995], [2.16, 5.704, 23.007], [10.26, 5.792, 20.263], [2.871, 9.188, 20.829], [8.781, 2.206, 24.487], [8.782, 9.202, 24.488], [2.365, 5.677, 20.812], [1.045, 0.455, 22.722], [6.296, 3.956, 22.722], [0.723, 9.206, 24.534], [6.587, 2.171, 18.945], [10.076, 0.454, 24.114], [10.127, 2.397, 16.586], [0.123, 10.094, 15.52], [2.161, 9.204, 23.008], [2.428, 2.18, 20.968], [8.782, 5.706, 24.489], [7.516, 4.12, 18.821], [9.026, 4.059, 20.337], [2.414, 3.888, 18.767], [7.656, 0.411, 18.734], [2.286, 5.411, 16.707], [2.506, 0.815, 18.703], [3.617, 7.322, 20.407], [3.942, 0.878, 17.243], [8.824, 7.449, 22.53], [3.531, 9.202, 24.48], [8.824, 0.45, 22.531], [0.722, 2.206, 24.535], [0.832, 2.232, 18.223], [4.92, 5.349, 20.205], [1.248, 5.764, 18.723], [6.297, 0.457, 22.722], [3.571, 3.952, 22.524], [1.043, 3.954, 22.719], [4.824, 7.454, 24.109], [10.24, 4.294, 18.222], [7.412, 9.206, 23.015], [2.159, 2.206, 23.007], [5.424, 7.743, 19.762], [5.97, 2.205, 24.535], [7.64, 5.711, 20.847], [3.868, 3.876, 14.999], [4.996, 10.497, 18.998], [4.824, 0.454, 24.108], [10.076, 3.954, 24.113], [8.767, 3.929, 16.851], [4.858, 2.558, 17.617], [1.046, 7.454, 22.721], [6.297, 7.456, 22.724], [3.591, 3.854, 20.443], [4.824, 3.954, 24.108], [5.971, 5.704, 24.536], [7.884, 7.465, 18.892], [6.385, 5.938, 18.961], [0.24, 7.252, 17.797], [7.411, 2.206, 23.014], [3.529, 2.203, 24.478], [3.531, 5.706, 24.479], [0.724, 5.704, 24.534], [10.076, 7.454, 24.113], [2.199, 8.453, 16.057], [9.137, 7.487, 20.478], [3.573, 7.45, 22.523], [7.69, 2.332, 20.72], [4.924, 2.314, 20.232], [8.821, 3.953, 22.531], [7.411, 5.705, 23.016], [5.971, 9.207, 24.535], [3.562, 0.569, 20.395], [2.848, 7.109, 18.61], [8.877, 0.542, 16.711], [1.632, 0.763, 14.349], [4.27, 4.426, 12.896], [8.974, 4.139, 14.785], [4.649, 6.41, 14.283], [7.555, 2.369, 17.045], [10.305, 2.506, 20.057], [7.558, 9.202, 20.814], [6.091, 7.713, 17.223], [0.35, 8.265, 16.182], [6.37, 0.552, 13.946], [3.531, 3.961, 16.775], [10.324, 0.503, 18.304], [3.838, 7.087, 16.505], [2.408, 2.255, 16.639], [8.89, 6.175, 13.682], [4.918, 5.232, 17.461], [10.296, 8.987, 20.494], [10.385, 7.104, 14.846], [8.589, 8.652, 16.553], [0.188, 2.196, 13.765], [9.374, 0.418, 20.321]]}, "structure_after_r2SCAN": {"cell_angstrom": [10.5, 10.5, 30.0], "elements": "O O O Si O O Si O O Si Si Si O O Si Si O Si O Si O Si Si Si O O Si O Si O O O Si Si O O Si O O Si O O Si O O O O O O O O O O Si O Si Si O O Si O O O O O O O O Si O O O O Hf Hf O O O O O O O O Hf Hf O O Hf O O O Hf O O O O Hf Hf O O O O Hf O Hf O O O Hf O Hf Hf O O O O O Hf Hf Hf O O O Hf Hf O O Hf O Hf O O O Hf O Hf O O O O Hf O Hf O Dy Dy Dy O O O O O O Ta O Ta O Dy O Dy O O O O O Dy", "tags": "0110111100111100010000100000110111010111101111010000110011100111100010102121122122212112121111111122221112222122121112211221221112222211211222111111111111111111111111", "positions_angstrom": [[9.99, 1.163, 5.661], [5.563, 2.964, 12.492], [5.551, 10.551, 16.328], [6.334, 0.602, 7.451], [10.272, 8.169, 9.575], [6.062, 8.151, 12.103], [9.468, 3.184, 13.43], [0.384, 9.213, 11.714], [8.33, 4.993, 8.153], [7.31, 4.896, 9.417], [0.021, 1.592, 9.531], [3.755, 7.723, 9.712], [8.303, 9.36, 10.823], [0.242, 2.854, 10.526], [10.016, 8.405, 8.041], [2.273, 7.023, 7.271], [2.165, 5.665, 6.373], [6.105, 6.767, 11.25], [5.89, 4.426, 8.737], [10.462, 2.546, 6.45], [2.137, 4.033, 8.442], [7.879, 7.685, 6.228], [5.546, 7.856, 13.644], [8.198, 4.75, 6.537], [9.816, 9.944, 7.541], [5.176, 10.099, 6.899], [4.969, 8.501, 7.121], [7.59, 0.715, 6.432], [6.67, 1.846, 12.622], [6.992, 6.404, 9.953], [8.616, 7.689, 7.665], [6.749, 0.954, 11.258], [9.905, 4.22, 10.766], [9.616, 8.425, 11.044], [2.608, 6.528, 8.796], [8.302, 4.088, 10.406], [9.007, 10.452, 6.216], [6.387, 5.636, 12.354], [2.821, 4.744, 11.009], [7.75, 0.244, 10.231], [2.364, 0.202, 12.254], [3.49, 7.952, 6.676], [7.295, 7.598, 16.124], [9.154, 7.117, 11.786], [9.031, 1.136, 9.874], [3.703, 0.862, 14.888], [8.546, 9.016, 5.464], [9.816, 4.442, 12.37], [6.987, 0.029, 8.816], [0.841, 7.789, 7.32], [8.214, 6.169, 5.694], [1.482, 3.083, 6.089], [4.506, 6.747, 10.739], [5.163, 10.646, 14.751], [6.249, 7.796, 6.383], [5.566, 3.624, 7.338], [1.955, 4.982, 9.739], [7.83, 6.064, 16.167], [1.142, 0.449, 9.821], [2.477, 4.132, 6.857], [10.492, 2.224, 8.033], [8.215, 2.299, 12.91], [4.815, 9.176, 14.195], [2.742, 8.838, 10.259], [6.971, 7.66, 14.452], [5.664, 2.043, 7.651], [4.088, 3.887, 6.71], [4.992, 8.235, 8.71], [1.688, 9.956, 11.039], [6.736, 4.058, 6.29], [0.371, 5.306, 9.993], [9.41, 3.754, 6.107], [3.266, 0.64, 22.158], [6.366, 9.322, 18.508], [1.853, 5.897, 22.643], [9.938, 5.983, 19.956], [2.587, 9.393, 20.468], [8.474, 2.398, 24.122], [8.476, 9.394, 24.124], [2.033, 5.885, 20.436], [0.738, 0.647, 22.358], [5.989, 4.148, 22.358], [0.416, 9.398, 24.17], [6.318, 2.334, 18.614], [9.77, 0.646, 23.75], [9.86, 2.57, 16.339], [-0.203, 10.26, 15.204], [1.854, 9.397, 22.643], [2.129, 2.38, 20.598], [8.475, 5.898, 24.125], [7.233, 4.334, 18.462], [8.741, 4.254, 19.992], [2.135, 4.075, 18.414], [7.414, 0.592, 18.393], [2.03, 5.581, 16.334], [2.251, 0.978, 18.374], [3.324, 7.53, 20.043], [3.713, 1.054, 16.974], [8.518, 7.641, 22.165], [3.224, 9.395, 24.116], [8.518, 0.642, 22.167], [0.416, 2.398, 24.171], [0.575, 2.37, 17.933], [4.579, 5.62, 19.973], [0.947, 5.95, 18.433], [5.99, 0.649, 22.357], [3.265, 4.144, 22.16], [0.737, 4.147, 22.355], [4.518, 7.647, 23.745], [9.962, 4.514, 17.928], [7.106, 9.398, 22.65], [1.852, 2.398, 22.642], [5.107, 7.988, 19.327], [5.664, 2.397, 24.171], [7.311, 5.898, 20.502], [3.735, 4.084, 14.703], [4.783, 10.757, 18.724], [4.517, 0.646, 23.743], [9.77, 4.146, 23.749], [8.499, 4.096, 16.58], [4.603, 2.738, 17.305], [0.739, 7.646, 22.357], [5.991, 7.648, 22.36], [3.294, 4.052, 20.099], [4.518, 4.147, 23.744], [5.664, 5.897, 24.172], [7.571, 7.561, 18.48], [6.038, 6.115, 18.712], [-0.033, 7.46, 17.523], [7.104, 2.398, 22.65], [3.223, 2.395, 24.113], [3.225, 5.898, 24.114], [0.418, 5.896, 24.169], [9.77, 7.646, 23.749], [1.928, 8.717, 15.709], [8.812, 7.693, 20.108], [3.267, 7.643, 22.158], [7.387, 2.528, 20.374], [4.635, 2.563, 19.897], [8.515, 4.145, 22.167], [7.105, 5.898, 22.652], [5.664, 9.399, 24.171], [3.292, 0.771, 20.069], [2.563, 7.29, 18.248], [8.61, 0.727, 16.398], [1.524, 0.747, 14.192], [4.334, 4.682, 12.724], [8.835, 4.183, 14.561], [4.464, 6.708, 13.978], [7.268, 2.546, 16.723], [9.986, 2.682, 19.709], [7.282, 9.348, 20.386], [5.808, 7.823, 16.814], [0.059, 8.461, 15.898], [6.332, 0.842, 13.894], [3.259, 4.129, 16.458], [10.092, 0.64, 17.982], [3.53, 7.256, 16.17], [2.173, 2.407, 16.314], [8.542, 6.174, 13.569], [4.61, 5.394, 17.21], [10.01, 9.153, 20.141], [10.093, 7.286, 14.603], [8.299, 8.871, 16.337], [0.272, 2.336, 13.635], [9.066, 0.573, 19.97]]}, "notes_on_the_results": {"known_limit": "Where our DFT code holds a lanthanide's 4f shell in the core, it uses pslibrary's PAW files with an added f projector. That projector was set by agreement with VASP, so a repeat in VASP isn't wholly independent. "}, "run_times": ["melt and quench of 2 cells with the learned potential PET-MAD, 64 runs (166 atoms): 2,088 to 6,981 s each on 4 vCPUs (AMD EPYC, Intel Xeon).", "r²SCAN relaxation in our DFT code, 127 runs (166 atoms): 126 to 1,321 s each on 16 vCPUs (AMD EPYC, Intel Xeon).", "HSE06 single point in our DFT code, 4 runs (166 atoms): 553 to 970 s each on 16 vCPUs (AMD EPYC, Intel Xeon)."]}